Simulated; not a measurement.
{"formula": "RbCaPS4", "space_group": "P2_1/m", "property": "relaxed structure and formation energy", "method": {"name": "r²SCAN+rVV10", "program": "dft"}, "notes": ["A learned potential took the relaxation's first steps, and DFT finished it. No distortion of lower symmetry was looked for, except any that an order of spins or orbitals brings, so the crystal may be unstable against one.", "The hull is built from a list of measured and predicted phases of these elements, in the same method. Most of those were relaxed by a learned potential and then loosely by DFT, which in a few left the potential's cell as it was.", "A label such as S1 counts that element's sites, in the structure's order.", "The formation energy is relative to bcc Rb, fcc Ca, black P (measured enthalpies usually start from red P or else from white P, which lies higher) and orthorhombic S₈.", "Our list of phases has no other structure of this formula, so none was compared.", "The gap in r²SCAN+rVV10 is typically 20 to 30% too narrow, by our tests."], "values": {"formation_energy_eV_per_atom": -1.348, "energy_above_hull_meV_per_atom": 0, "cohesive_energy_eV_per_atom": 4.05, "band_gap_eV": 3.03, "gap_is_direct": false, "least_direct_gap_eV": 3.09, "density_g_per_cm3": 2.66, "volume_Å3_per_atom": 25.39, "magnetic_order": "none", "dimensions_of_bonding": 3, "is_polar": false, "nearest_neighbours_Å": {"P–S": 2.04, "Ca–S": 2.83, "Rb–S": 3.33}, "neighbours": {"Rb": "8 S at 3.33 to 3.46 Å", "Ca": "8 S (6 at 2.83 to 2.93 and 2 at 3.46 Å) [1 more S at 3.80 Å]", "P": "4 S (2 at 2.04 and 2 at 2.05 Å)", "S1": "1 P at 2.04 Å, 3 Ca (1 at 2.83 and 2 at 3.46 Å) and 1 Rb at 3.33 Å", "S2": "1 P at 2.04 Å, 1 Ca at 2.84 Å and 3 Rb (1 at 3.45 and 2 at 3.46 Å)", "S3": "1 P at 2.05 Å, 2 Ca at 2.90 and 2.93 Å and 2 Rb at 3.40 and 3.44 Å"}, "shortest_distances_of_other_pairs_Å": {"Ca–P": 3.34, "Rb–P": 3.83}, "lowest_mixture_of_other_formulas": [{"formula": "Ca2P2S6", "space_group": "P2_1/c", "share_of_atoms": 0.408, "formation_energy_eV_per_atom": -1.264, "structure_is_from": "the Materials Project"}, {"formula": "Rb4P2S9", "space_group": "C2/c", "share_of_atoms": 0.306, "formation_energy_eV_per_atom": -0.937, "structure_is_by_analogy": true}, {"formula": "Rb3PS4", "space_group": "Pnma", "share_of_atoms": 0.163, "formation_energy_eV_per_atom": -1.205, "structure_is_from": "the Materials Project"}, {"formula": "CaS", "space_group": "Fm-3m", "share_of_atoms": 0.122, "formation_energy_eV_per_atom": -2.485, "structure_is_from": "the Materials Project"}], "energy_above_that_mixture_meV_per_atom": -44}, "structure": {"cell": {"a": 6.402, "b": 6.63, "c": 8.823, "beta": 108.35}, "sites": [["Rb", "2e", 0.2222, 0.25, 0.4311], ["Ca", "2e", 0.2673, 0.25, 0.9528], ["P", "2e", 0.703, 0.25, 0.821], ["S", "2e", 0.8904, 0.25, 0.0556], ["S", "2e", 0.8928, 0.25, 0.674], ["S", "4f", 0.5014, 0.5044, 0.2204]], "relaxed_in": "r²SCAN+rVV10", "before_relaxation": {"source": "a calculated one from the Alexandria database", "space_group": "P2_1/m", "cell": {"a": 6.53, "b": 6.728, "c": 9.038, "beta": 107.56}, "sites": [["Rb", "2e", 0.2318, 0.25, 0.4334], ["Ca", "2e", 0.2662, 0.25, 0.953], ["P", "2e", 0.7083, 0.25, 0.8266], ["S", "2e", 0.8917, 0.25, 0.0545], ["S", "2e", 0.8974, 0.25, 0.6822], ["S", "4f", 0.4938, 0.5073, 0.2136]]}}, "notes_on_the_results": {"notes": ["Through its 8 S, Ca shares edges with 4 Ca and 4 P, and corners with 2 Ca. Through its 4 S, P shares edges with 4 Ca. That count leaves out Rb.", "No moments survive from a start with parallel spins.", "The band gap is indirect, from a point near k = (0.18, 0, −0.04) to the zone-boundary point k = (0.5, 0, 0). The least direct gap lies at the zone-boundary point k = (0.5, 0, 0). Here k is in the reciprocal axes of the conventional cell."], "on_the_method": {"known_error": "On compounds with a large volume per atom in our tests, it missed measured formation enthalpies by 0.06 eV per atom and volumes by 1.7% on average. Its competing phases and elements may have used any of our builds. Put on one zero, their energies agreed within 0.13 meV per atom in nine of ten, but about one magnetic run in fifty ended in another state."}}, "run_times": {"relaxation_and_ground_state": ["The learned potential PET-MAD, first guess at the structure, which DFT may not use (14 atoms): 11 s on 4 vCPUs (Intel Xeon).", "r²SCAN+rVV10 single point (14 atoms, 24 k-points, spin-polarised): 39 s on 4 vCPUs (Intel Xeon).", "r²SCAN+rVV10 single point (14 atoms, 120 k-points): 4 s on 16 vCPUs (AMD EPYC).", "r²SCAN+rVV10 relaxation (14 atoms, 24 k-points, 6 steps): 7 s on 16 vCPUs (AMD EPYC).", "r²SCAN+rVV10 single point with band energies, 2 runs (14 atoms, 24 k-points): 8 s (bands at 26 k-points) and 24 s (bands at 76 k-points) on 16 vCPUs.", "Together these used 15 vCPU-minutes."]}}